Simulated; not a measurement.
{"fragment": "Ta(N(CH3)2)2", "formula": "TaC4H12N2", "face": "ε-TaN(10-11)", "about": "Part of a network of reactions for the thermal atomic layer deposition of TaN on itself. The slab was cut from the crystal at rev-vdW-DF2's lattice (a = 5.210, c = 2.913 Å), and is 9.2 Å thick, with its lowest 58% of atoms held and N outermost. In rev-vdW-DF2 it had the lowest surface energy of 12 endings with the film's own formula, of 4 low-index faces that aren't polar, each in its smallest cell. In rev-vdW-DF2's tests of this slab with Cl, CO and an adatom, a finer k-mesh than the energies' moved an energy of adsorption by up to 0.02 eV (0.7%), a wider cell (where the site was the same) by 0.006 eV (0.3%), and more held layers by 0.03 eV (1.1%), where the percentages are of those energies' mean size. Vibrations are taken on a rigid slab, so by the reduced mass the stretch of a bond to one of its N, other than H's, can be a quarter or more too low. The film is taken to be this form of the crystal, though it may grow in another, or be amorphous.", "method": "Plane-wave PAW DFT. rev-vdW-DF2 made the structures and vibrations, from starts that learned potentials proposed, and r²SCAN+rVV10, optB88-vdW and RPBE are single points on those structures. optB88-vdW is close kin to rev-vdW-DF2, so their agreement shows little, and RPBE has no dispersion, so it binds large fragments too weakly. A star marks what is adsorbed. Each fragment is alone in its cell on a clean face, where a film that grows is crowded and rough. Energies are electronic, with no zero-point energy unless they say so. The slab is Ta48N48, with its lowest 56 atoms held, in a cell of 1.12 nm² by 27.5 Å, with a dipole correction. Its k-mesh is 2×2 shifted for structures and 3×3 shifted for energies, which are extrapolated from a Gaussian smearing of 0.2 eV. Each energy had a search for lower electronic states. rev-vdW-DF2's also tested for a magnet, and the other methods have spin only where it found one. Free molecules and solids were relaxed in rev-vdW-DF2 too, in cells and meshes of their own, and each method has one cutoff for them and the slab. Atoms count as bonded within 1.22 times the sum of their covalent radii plus 0.1 Å, and hollows of different stacking aren't told apart. Wavenumbers are with the slab held still, so by the reduced mass the stretch of a bond to one of its atoms is too low, by up to about half where that atom is much the lighter.", "search": "The learned potential PET-MAD relaxed 112 starts, which were made by docking it at random sites. It then tried 96 changes to the lowest. Another learned potential relaxed 144 more starts. DFT relaxed 5 of the proposed structures.", "known_errors": ["Against 9 binding energies of H, O and small molecules on Ru, Rh and Ir, derived from measurements, the mean absolute error was 0.33 eV (29% of the mean size) in rev-vdW-DF2, 0.49 (43%) in r²SCAN+rVV10, 0.33 (29%) in optB88-vdW and 0.29 (25%) in RPBE. In rev-vdW-DF2, all of them were too strong. RPBE's error is mostly that of NH₃ and two alkanes, which it binds too weakly or not at all. In rev-vdW-DF2, 7 differences between them of over 0.2 eV (0.61 on average) were 25% off, and 100% had the right sign. So rev-vdW-DF2 missed our pass mark (0.2 eV and 25%, with differences under 50% off and 85% right in sign). Trends between faces are barely tested. No measured case had a halogen, a precursor or a large ligand, or was on Mo or a compound.", "In all 26 whole reactions that were checked against tabulated enthalpies (of metal halides, carbonyls and RuO₄), all four methods put the way from the gaseous precursor to the film too far uphill, by a mean 1.6 to 1.9 eV a molecule (47% to 57% of the mean size). Their spread doesn't show this error, and how it's shared among the steps is unknown.", "A random 75 early fragments were searched again, about three times as hard and from another seed. In rev-vdW-DF2 that found a state over 0.1 eV lower (3% of a mean formation energy) in 6 of them, by at most 0.8 eV. The larger ones among them had had about 50 to 65 starts on PET-MAD, where later ones have 112."], "formation_energy_eV": {"reaction": "Ta(solid) + 4 CH4(g) + 2 NH3(g) → Ta(N(CH3)2)2* + 5 H2(g)", "rev-vdW-DF2": 1.15, "r²SCAN+rVV10": 1.39, "optB88-vdW": 0.91, "RPBE": 3.32, "range": "2.41 eV, 142% of their mean size (0.48 eV without RPBE)", "signs": "agree"}, "in_rev-vdW-DF2": {"bonded": "Ta to 2 N and 4 Ta; N to 1 Ta", "bonds_to_the_slab_Å": {"Ta1–N(s)": [1.98, 2.1], "Ta1–Ta(s)": [2.83, 3.08, 3.1, 3.51], "N15–Ta(s)": [2.19]}, "own_bonds_Å": {"Ta1–C2": 2.68, "Ta1–N6": 1.98, "C2–N6": 1.45, "N6–C7": 1.44, "Ta1–N15": 2.18, "C11–N15": 1.48, "N15–C16": 1.48}, "bader_charge_e": 0.66, "bader_charges_e": {"Ta1": 1.75, "C2": 0.31, "N6": -1.16, "C7": 0.37, "C11": 0.29, "N15": -1.2, "C16": 0.28}, "work_function_eV": {"clean": 4.28, "with_it": 3.3}, "d_band_centre_of_the_bonded_atoms_when_clean_eV": 0.95, "largest_move_of_a_slab_atom_Å": 0.14, "wavenumbers_cm-1": "50 60 68 93 96 128 146 159 185 189 205 230 250 260 267 276 290 348 463 486 524 883 903 1018 1049 1059 1063 1093 1112 1122 1177 1197 1253 1369 1374 1393 1396 1402 1421 1427 1428 1432 1442 1445 1471 2721 2866 2870 2877 2881 2902 2916 2925 2931 2951 3000 3010", "poses_and_their_eV_above_it_on_the_structures_mesh": [["Ta to 2 N and 4 Ta; N to 1 Ta", 0.0], ["Ta to 1 N and 4 Ta; N to 1 Ta (×2)", 0.03], ["Ta to 1 N and 4 Ta; N to 1 Ta (×2)", 0.05]], "structure_Å": "Ta1 0.00 0.00 1.07; C2 -0.66 -1.12 3.42; H3 -0.08 -1.11 4.36; H4 -0.05 -1.75 2.71; H5 -1.61 -1.67 3.57; N6 -0.85 0.20 2.85; C7 -1.67 1.10 3.62; H8 -1.24 1.29 4.62; H9 -2.69 0.71 3.76; H10 -1.75 2.07 3.09; C11 2.79 -0.65 2.48; H12 2.37 -0.67 3.51; H13 3.86 -0.38 2.55; H14 2.71 -1.65 2.04; N15 2.08 0.34 1.65; C16 2.16 1.66 2.32; H17 1.51 2.40 1.81; H18 1.84 1.58 3.37; H19 3.19 2.06 2.26; Ta(s) -1.55 0.27 -1.27; Ta(s) 0.41 2.88 -0.89; Ta(s) 0.45 -2.39 -0.86; N(s) 0.54 0.82 -0.78; Ta(s) 2.66 0.19 -0.46; N(s) -1.11 -1.34 0.12"}, "run_times": ["a search for a fragment's poses with the learned potential PET-MAD (115 atoms): 1,316 s on 16 vCPUs (Intel Xeon).", "relaxations with a learned potential, and not DFT (115 atoms): 28 s on one shared H100.", "rev-vdW-DF2 relaxation of a slab, 6 runs (96 to 115 atoms): 72 to 942 s each on 16 vCPUs (AMD EPYC, Intel Xeon).", "rev-vdW-DF2 single point on a slab, with a search for lower electronic states, 4 runs (96 to 115 atoms): 88 to 1,273 s each on 16 vCPUs (AMD EPYC, Intel Xeon).", "r²SCAN+rVV10 single point on a slab, with a search for lower electronic states, 2 runs (96 to 115 atoms): 280 to 922 s each on 16 vCPUs (AMD EPYC, Intel Xeon).", "optB88-vdW single point on a slab, with a search for lower electronic states, 2 runs (96 to 115 atoms): 127 to 195 s each on 16 vCPUs (Intel Xeon).", "RPBE single point on a slab, with a search for lower electronic states, 2 runs (96 to 115 atoms): 103 to 229 s each on 16 vCPUs (Intel Xeon).", "rev-vdW-DF2 force constants of an adsorbate by finite differences in the DFT code, 4 runs (115 atoms): 785 to 1,215 s each on 16 vCPUs (AMD EPYC, Intel Xeon)."]}